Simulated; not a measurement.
{"formula": "SrScPt2Al", "space_group": "I-4m2", "property": "electric field gradients and quadrupole couplings", "method": {"name": "r²SCAN", "program": "dft", "known_error": "These runs use's own PAW data, which differ from the ground state's."}, "notes": ["The gradients are for atoms at rest. Vzz is the tensor's principal value of largest size. A coupling is the size of eQVzz/h, for the isotope's tabulated quadrupole moment Q (Stone, IAEA, INDC(NDS)-0833, 2021).", "Spin–orbit coupling is left out, which can move the gradients at and beside Pt. In our tests it moved some heavy elements' by next to nothing, and Bi's in Bi₂Se₃ by over half.", "We haven't compared a gradient at Pt with measurement, so the known error doesn't cover it."], "caution": "Some of these results are doubtful; see the notes after them.", "values": {"sites": {"Sr": {"Vzz_1e21_V_per_m2": 6.28, "asymmetry": 0.0, "isotope": "87Sr", "quadrupole_coupling_size_MHz": 46.3, "highest_NQR_line_MHz": 7.72}, "Sc": {"Vzz_1e21_V_per_m2": 2.99, "asymmetry": 0.0, "isotope": "45Sc", "quadrupole_coupling_size_MHz": 15.9, "highest_NQR_line_MHz": 3.41}, "Pt": {"Vzz_1e21_V_per_m2": 31.3, "asymmetry": 0.83, "Vzz_axis": "at right angles to c"}, "Al": {"Vzz_1e21_V_per_m2": 0.58, "asymmetry": 0.0, "isotope": "27Al", "quadrupole_coupling_size_MHz": 2.04, "highest_NQR_line_MHz": 0.613}}}, "structure": {"cell": {"a": 4.272, "c": 11.72}, "sites": [["Sr", "2a", 0, 0, 0], ["Sc", "2c", 0, 0.5, 0.25], ["Pt", "4e", 0, 0, 0.3827], ["Al", "2d", 0, 0.5, 0.75]], "relaxed_in": "r²SCAN", "starting_structure": "a calculated one from the Open Quantum Materials Database"}, "ground_state": {"method": "r²SCAN", "program": "dft", "energy_above_hull_meV_per_atom": 33, "magnetic_order": "none"}, "notes_on_the_results": {"notes": ["By Löwdin's projections in the DFT code, Pt's d orbitals hold 9.04 electrons, and dxy + dx²−y² − (dxz + dyz)/2 − dz² is −0.02, with z along the axis of Vzz. These counts move charge from anions to cations, so they compare only between sites with like neighbours, and to about 0.03 electron. A positive imbalance makes Vzz more positive, but uneven p orbitals, which aren't counted, often outweigh it.", "The gradient at Pt is what is left of large parts that cancel.", "At Sr, Sc and Al, a coarser mesh of k-points may change the gradient by up to a quarter, or by 0.04 × 10²¹ V/m² where it is small.", "Where the asymmetry is near 1, Vzz's sign and axis say little."]}, "run_times": {"this_property": ["r²SCAN single point with electric field gradients (5 atoms, 4,000 k-points): 50 s on 4 vCPUs (Intel Xeon).", "r²SCAN single point with electric field gradients on a coarser k-mesh as a check (5 atoms, 1,728 k-points): 30 s on 4 vCPUs (Intel Xeon).", "r²SCAN single point (5 atoms, 864 k-points): 14 s on 4 vCPUs (AMD EPYC).", "Together these used 6.3 vCPU-minutes."]}}